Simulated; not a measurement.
{"material": "A free film of antipolar orthorhombic (Pbca) ZrO2 with (001) faces, 5 layers of cations thick, at its crystal's own lattice, bare", "series": ["A free film of ZrO2 with faces that come from the fluorite cube's {100}, 5 layers of cations thick, at its crystal's own lattice, bare. What changes is the phase and its face.", "A free film of antipolar orthorhombic (Pbca) ZrO2 with (001) faces, at its crystal's own lattice, bare. What changes is the thickness.", "A free film of a compound in the phase antipolar orthorhombic (Pbca) with (001) faces, 5 layers of cations thick, at its crystal's own lattice, bare. What changes is the compound."], "method": "Plane-wave PAW DFT in VASP 6.6.1, with static nuclei and a 600 eV cutoff, on a neutral periodic film of Zr20O40 with 14 Å of vacuum and a dipole correction. It was cut from the crystal's r²SCAN+rVV10 structure (indexed on a cell of 10.068, 5.263 and 5.085 Å at 90.0°, 90.0° and 90.0°), with a face of 5.263 × 10.068 Å at 90.0°. Energies are on a 2×1 k-mesh that is shifted off Γ. Levels are on a 2×2 one with Γ, which can miss a band's edge, and so are HSE06's energies, as differences from r²SCAN+rVV10's. One-shot HSE06 is HSE06's energy and levels on r²SCAN+rVV10's orbitals, without self-consistency. There is no vibrational energy, substrate or electrode. The learned potential PET-MAD, with an electrostatic term of ours, relaxed 1733 arrangements of a face on 5 cuts of the crystal, with the inside held, and then 88 whole films. It also relaxed 14 starts made from the forms that like films take at another thickness or strain, in a smaller cell or in a like compound. With steps from PET-MAD, r²SCAN+rVV10 relaxed 7 structures, and this is the lowest that keeps the phase. The others ended +0.09, +0.33, +0.58, +0.60, +0.71 and -1.20 eV from it. No larger cell was searched, and no other phase unless this film or a like one fell into it. Every atom was free, with no symmetry. The other functionals' values are single points on that structure and on its crystal's. By our own marks, a film keeps its phase if at most a twentieth of its middle layers' bonds break, as few are new, and as vectors they lie within 0.35 Å of the crystal's on average. A bond that moves by over 1.2 Å counts as broken.", "known_errors": ["r²SCAN+rVV10's bare surface energies, as means over Wulff shapes, against 17 measured on oxides, nearly all by calorimetry on powders: 28% off on average (our mark is 25%), and 7 are too large in size; the changes between them are 79% off (mark 50%), and 37 of 49 go the right way. This missed our marks. The measurements disagree too: monoclinic ZrO2 has 3.45 J/m² by its heat of solution (Radha et al., 2009), and 1.93 by that of adsorbing water (Drazin and Castro, 2015).", "r²SCAN+rVV10's shifts of the outer atoms, against 18 from diffraction on TiO2, Al2O3, MgO and ZnO: 64% off on average (our mark is 40%), and 12 are too large in size; 16 of 18 have the right sign. This missed our marks.", "The crystals' ionisation energies in HSE06, one-shot or self-consistent, against 9 from photoemission on oxides and GaN: 7% off on average (our mark is 10%), and 3 are too large in size; the changes between them are 71% off (mark 50%), and 24 of 27 go the right way. This missed our marks.", "A search with twice the effort, from another seed, found a lower form, by over 0.02 J/m², in 0 of 40 bare films that keep their phase. The largest gain was 0.00 J/m², or 0% of their mean surface energy.", "The records give the forms so found, but a film with no such start may have missed as much.", "In PBEsol, Quantum ESPRESSO's energies for each area differ from VASP's by 1.1% on average, in 82 of our bare films.", "On average over the 319 of our bare ZrO2 films that had both, one-shot HSE06 differs from self-consistent HSE06 by 0.2% in the energy for each area, +0.05 eV (+0.6%) in the ionisation energy and +0.12 eV (+2.4%) in the gap."], "doubts": ["It was cut through a plane of cations, which left at least one face grooved or stepped, with its outer plane only partly filled. Its layers here are equal groups of cations in order of their heights as cut, and one may span two planes.", "Some of these results are doubtful; see the notes after them."], "thickness_at_the_crystal's_density_nm": 1.27, "r²SCAN+rVV10_phase": "Of the 72 bonds that its middle has as cut, it has broken 0, and it has made 0 new. As vectors they lie 0.09 Å from the crystal's. The coordination there is 6.7. So it keeps its phase. It is only metastable, as another film that was found lies 1.20 eV a cell (60 meV per cation) lower in r²SCAN+rVV10, at the same lattice. Of the 56 bonds that that one's middle has as cut, it has broken 12, and it has made 4 new. As vectors they lie 0.62 Å from the crystal's. The coordination there is 6.5. So it has left its phase, as it was cut. Of the compound's crystals that we calculated, each turned and strained to fit, the nearest to its middle is monoclinic (P2₁/c), with the atoms a root-mean-square 0.27 Å off, and the next is non-polar orthorhombic (Pbcn), at 0.28 Å. That is no close fit.", "energies": {"about": "The film's energy over that of its crystal, for the area of its two faces, so it's their mean.", "surface_energy_J_per_m2": {"r²SCAN+rVV10": 1.974, "r²SCAN": 1.711, "PBEsol": 1.57, "LDA": 1.818, "one-shot HSE06": 1.578, "spread_as_percent_of_the_main_value": 20}, "the_compound's_usual_phase": "monoclinic (P2₁/c)", "the_film's_energy_over_that_phase's_crystal_meV_per_cation": {"r²SCAN+rVV10": 673.8, "r²SCAN": 605.6, "PBEsol": 560.3, "LDA": 627.7, "one-shot HSE06": 576.5}, "its_own_crystal's_part_of_that_meV_per_cation": {"r²SCAN+rVV10": 21.0, "r²SCAN": 39.8, "PBEsol": 41.0, "LDA": 26.4, "one-shot HSE06": 54.5}}, "r²SCAN+rVV10_stress": {"about": "The film's stress beyond its crystal's, as the mean of its two faces. It's positive where a face would shrink, and x is along the cell's first axis.", "surface_stress_N_per_m": {"xx": -1.06, "yy": 1.29, "xy": -0.01}}, "levels_eV": {"the_top's_vacuum_over_the_bottom's": {"r²SCAN+rVV10": 0.0, "r²SCAN": 0.0, "PBEsol": 0.0, "LDA": 0.0}, "about_the_edges": "Against the vacuum beside each face. The film's own edges are its last filled and first empty levels, wherever in the film they lie. The crystal's edges are those of the bulk, placed by the mean potential at the middle layers' cations, so they leave out surface states and confinement.", "the_film's_own_edges": {"r²SCAN+rVV10": {"top": {"ionisation_energy": 7.11, "electron_affinity": 3.34}, "bottom": {"ionisation_energy": 7.11, "electron_affinity": 3.34}, "gap": 3.77}, "one-shot HSE06": {"top": {"ionisation_energy": 7.86, "electron_affinity": 2.93}, "bottom": {"ionisation_energy": 7.86, "electron_affinity": 2.93}, "gap": 4.93}}, "the_crystal's_edges": {"r²SCAN+rVV10": {"top": {"ionisation_energy": 7.65, "electron_affinity": 3.29}, "bottom": {"ionisation_energy": 7.65, "electron_affinity": 3.29}, "gap": 4.36}, "one-shot HSE06": {"top": {"ionisation_energy": 8.4, "electron_affinity": 2.83}, "bottom": {"ionisation_energy": 8.4, "electron_affinity": 2.83}, "gap": 5.57}}}, "r²SCAN+rVV10_structure": {"about": "Coordinations are Hoppe's effective ones, with their weighted bond lengths. An anion's charge is Bader's, with its hydrogens'. A face's anions are those down to 1.2 Å under its outer layer of cations.", "space_group_within_0.05_A": "P2_1/c", "its_cut_leaves_two_like_faces": true, "the_crystal": {"coordination": 6.8, "bond_A": 2.151, "bader_charge_e": 2.68, "anions": ["8 O on 3 cations at 2.12 Å, -1.33 e", "8 O on 4 cations at 2.19 Å, -1.35 e"]}, "layers_of_cations_from_the_top": {"coordination": [5.6, 6.6, 6.7, 6.6, 5.6], "bond_A": [2.095, 2.145, 2.15, 2.145, 2.095], "bader_charge_e": [2.6, 2.66, 2.67, 2.66, 2.6]}, "each_face's_anions_and_any_foreign_ones_inside": {"top": ["2 O on 2 cations at 1.98 Å, -1.22 e", "4 O on 3 cations at 2.13 Å, -1.30 e", "2 O on 4 cations at 2.20 Å, -1.34 e"], "bottom": ["2 O on 2 cations at 1.98 Å, -1.22 e", "4 O on 3 cations at 2.13 Å, -1.30 e", "2 O on 4 cations at 2.20 Å, -1.34 e"]}, "cell_A": [[5.263, 0.0, 0.0], [0.0, 10.068, 0.0], [0.0, 0.0, 27.9]], "fractional_positions": {"O": "0.2183 0.7080 0.7490; 0.7182 0.7919 0.7490; 0.7760 0.5019 0.6850; 0.2760 0.9980 0.6850; 0.7961 0.0127 0.6814; 0.2962 0.4872 0.6814; 0.3078 0.7455 0.6602; 0.8078 0.7543 0.6602; 0.3918 0.2080 0.6179; 0.8918 0.2919 0.6178; 0.7397 0.5224 0.5915; 0.2397 0.9775 0.5915; 0.7660 0.0248 0.5901; 0.2660 0.4750 0.5901; 0.1220 0.7060 0.5664; 0.6219 0.7939 0.5664; 0.6257 0.2905 0.5249; 0.1257 0.2094 0.5249; 0.2610 0.9769 0.5006; 0.7610 0.5230 0.5006; 0.2383 0.4769 0.4994; 0.7383 0.0230 0.4994; 0.8736 0.7905 0.4751; 0.3736 0.7094 0.4751; 0.3774 0.2060 0.4336; 0.8773 0.2939 0.4336; 0.7332 0.5249 0.4099; 0.2332 0.9751 0.4099; 0.7595 0.0224 0.4085; 0.2595 0.4775 0.4085; 0.1075 0.7081 0.3822; 0.6075 0.7919 0.3821; 0.6914 0.2544 0.3398; 0.1914 0.2456 0.3398; 0.7030 0.5127 0.3186; 0.2031 0.9872 0.3186; 0.2232 0.4980 0.3150; 0.7232 0.0020 0.3150; 0.7810 0.2920 0.2510; 0.2811 0.2080 0.2510", "Zr": "0.5308 0.6533 0.7140; 0.0307 0.8465 0.7140; 0.0387 0.5889 0.6398; 0.5387 0.9110 0.6398; 0.0408 0.1103 0.6364; 0.5409 0.3896 0.6363; 0.9682 0.3851 0.5459; 0.4681 0.1148 0.5459; 0.4662 0.6210 0.5445; 0.9663 0.8788 0.5445; 0.0331 0.1211 0.4555; 0.5331 0.3789 0.4555; 0.5312 0.8851 0.4541; 0.0312 0.6148 0.4541; 0.4583 0.6104 0.3636; 0.9583 0.8896 0.3636; 0.4605 0.0889 0.3602; 0.9604 0.4110 0.3602; 0.4685 0.3466 0.2860; 0.9685 0.1534 0.2860"}}, "notes_on_the_results": {"doubts": ["Any faces with which it leaves its phase are passed over, so its faces needn't be those that it has at other thicknesses.", "No barrier towards the lower film was calculated, so this one may only rest on a shoulder on the way there."]}, "run_times": ["a crystal's r²SCAN+rVV10 relaxation in VASP, with steps from PET-MAD, 10 runs (12 to 24 atoms): 274 to 1,537 s each on 16 vCPUs (AMD EPYC, Intel Xeon).", "a search of the faces with the learned potential PET-MAD, 6 runs (60 atoms): 232 to 540 s each on 16 vCPUs (AMD EPYC, Intel Xeon).", "a film's r²SCAN+rVV10 relaxation in VASP, with steps from PET-MAD, 7 runs (60 atoms): 641 to 995 s each on 16 vCPUs (AMD EPYC, Intel Xeon).", "relaxations with the learned potential PET-MAD, 3 runs (60 atoms): 63 to 133 s each on 8 vCPUs (AMD EPYC).", "a film's single points in VASP, in r²SCAN+rVV10, r²SCAN, PBEsol and the LDA, with Bader's charges by critic2 (60 atoms): 1,028 s on 16 vCPUs (Intel Xeon).", "a film's one-shot HSE06 single point in VASP, after one in r²SCAN+rVV10 (60 atoms): 1,155 s on 32 vCPUs (Intel Xeon).", "a crystal's single points in VASP, in r²SCAN+rVV10, r²SCAN, PBEsol and the LDA, with Bader's charges by critic2 (24 atoms): 323 s on 8 vCPUs (Intel Xeon).", "a crystal's one-shot HSE06 single point in VASP, after one in r²SCAN+rVV10, 2 runs (24 atoms): 269 to 330 s each on 16 vCPUs (AMD EPYC).", "a crystal's single points in VASP, in r²SCAN+rVV10, r²SCAN, PBEsol and the LDA, with Bader's charges by critic2, 2 runs (12 to 24 atoms): 179 to 523 s each on 16 vCPUs (AMD EPYC).", "a crystal's one-shot HSE06 single point in VASP, after one in r²SCAN+rVV10 (12 atoms): 197 s on 8 vCPUs (AMD EPYC).", "a crystal's r²SCAN+rVV10 relaxation in VASP, with steps from PET-MAD, 2 runs (12 atoms): 330 to 446 s each on 8 vCPUs (Intel Xeon)."]}